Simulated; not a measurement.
{"formula": "CrPt3", "space_group": "Pm-3m", "property": "dilute substitutional solute", "of": {"solute": "Mn"}, "method": {"name": "r²SCAN supercell, relaxed in a fixed cell and corrected for its strain", "program": "dft", "known_error": "In pure non-magnetic metals, plain r²SCAN missed 22 measured heats of solution by 0.13 eV on average and up to 0.5, 32 changes of volume by 0.6 Å³ and up to 3.8, with transition metals' the worst, and 18 bindings with a vacancy by 0.07 eV and up to 0.2, and all three heats at saturation were 0.3 to 0.7 eV too high; no compound was checked; no magnet was checked in this functional."}, "notes": ["One atom of Mn took the place of one of Cr or Pt in an antiferromagnetic supercell of 80 atoms that repeats every 8.7 Å, and the atoms were relaxed in the fixed cell. Each of four unlike sites was calculated.", "The values leave out spin–orbit coupling.", "The remaining notes are on the crystal's structure and ground state.", "A non-collinear magnetic order, of which none was calculated, may be lower.", "r²SCAN can give a metal moments that are too large, or that the real one lacks, and can choose the wrong order."], "caution": "The crystal's structure or ground state is in some doubt; see the notes after the results.", "values": {"replaces": "Cr", "heat_of_solution_from_its_element_eV": -1.89, "chemical_potential_of_the_replaced_atom_for_that_heat_from_its_element_eV": -1.19, "heat_of_solution_at_saturation_eV": 0.03, "change_of_volume_Å3_per_solute_atom": 0.6, "solute_moment_μB": 4.1}, "structure": {"cell": {"a": 3.9}, "sites": [["Cr", "1a", 0, 0, 0], ["Pt", "3c", 0, 0.5, 0.5]], "relaxed_in": "r²SCAN", "starting_structure": "a measured one from the Crystallography Open Database"}, "ground_state": {"method": "r²SCAN", "program": "dft", "energy_above_hull_meV_per_atom": 0, "magnetic_order": "antiferromagnetic", "kind_of_order_is_decided_in_this_method": false}, "notes_on_the_results": {"notes": ["Its heat of solution on Cr is −1.89 eV, counted from antiferromagnetic δ-Mn (space group Im-3m, lower in r²SCAN than its usual form), so dissolving it gives off heat. That is for the growth of the host that favours the solute most, with a chemical potential, counted from the element at 0 K, of −1.19 eV for Cr, in equilibrium with solid CrPt₅ from Alexandria. The heat would be −1.32 eV on Pt, −1.09 eV on Pt and −0.92 eV on Pt, in the growth that favours each. So those differences needn't be site preferences. The Mn prefers the site of Cr to that of Pt by 0.62 eV where the host is grown poorest in Cr, and the site of Cr to that of Pt by 0.40 eV where it is poorest in Pt. At saturation the heat on Cr is 0.03 eV, with chemical potentials, counted from the elements at 0 K, of −1.75 eV for Mn and −1.04 eV for Cr, in equilibrium with solid MnPt₃ from the Materials Project. With little or no cost even then, it may dissolve far beyond the dilute limit, or form a compound that isn't listed.", "With the Mn on Cr, relaxing moves the nearest atoms: 12 Pt by 0.01 Å outwards. The Mn ends 0.04 Å off the site, and as nearest neighbours has 12 Pt at 2.77 Å. By the cell's stress and the host's bulk modulus, each atom of Mn would swell the crystal by 0.6 Å³, or 4% of a mean atom's volume. The Mn has a moment of 4.11 μB. A real solute's may fluctuate or be screened, which this calculation can't show, and its size and heat depend on it. The cell has a net moment of 1.61 μB, along the solute's.", "On Pt the Mn would change the volume by −1.1 Å³, has a moment of 3.89 μB, and has 8 Pt at 2.69 to 2.73 Å and 4 Cr at 2.75 Å. On Pt it would change the volume by −0.7 Å³, has a moment of 3.92 μB, and has 8 Pt at 2.72 Å and 4 Cr at 2.76 Å. On Pt it would change the volume by −0.3 Å³, has a moment of 3.94 μB, and has 8 Pt at 2.67 to 2.75 Å and 4 Cr at 2.75 to 2.88 Å.", "No site between the atoms was calculated. Each cell was relaxed again after the Mn had been pushed 0.3 Å off its place, so that no symmetry could hold it. That gained no more than 0.02 eV. A lower form may still have been missed. Zero-point motion and the entropy of vibrations are left out.", "The remaining notes are on the crystal's structure and ground state.", "Learned potentials relaxed some other structures of this formula and put them higher, and DFT didn't calculate them, so one may still be lower.", "The magnetic order is undecided, since the lowest states are too close to rank with confidence.", "In its magnetic order, a distortion strains the crystal by up to 0.5% and shifts atoms by up to 0.04 Å, which is averaged out in the structure that is given."]}, "run_times": {"this_property": ["Choice of a supercell: 1 s on 16 vCPUs (AMD EPYC).", "r²SCAN single point (16 atoms, 700 k-points, spin-polarised): 3.1 min on 16 vCPUs (AMD EPYC).", "r²SCAN single point, 11 runs (spin-polarised): from 1.9 min (80 atoms, 18 k-points) to 11 min (80 atoms, 140 k-points) on 16 vCPUs (AMD EPYC), summing to 45 min.", "r²SCAN single point, 3 runs (80 atoms, 140 k-points, spin-polarised): 7.8 to 13 min each on 32 vCPUs, summing to 34 min.", "r²SCAN relaxation in a fixed cell, 12 runs (80 atoms, 18 k-points, spin-polarised): from 2.8 min (4 steps) to 10 min (5 steps) on 16 vCPUs (AMD EPYC), summing to 64 min.", "Together these used 48 vCPU-hours.", "Its runs, timed or not, include those on the perfect crystal, but not any shared ones behind its elements' energies and its competing phases."]}}